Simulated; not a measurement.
{"formula": "Rb2OsCl5F", "space_group": "I4mm", "property": "altermagnetism and spin splitting", "method": {"name": "r²SCAN+rVV10", "program": "dft", "known_error": "Its classing of a given order agreed with a second analysis for all 137 antiferromagnets in our tests, so it is as sure as the calculated order and structure."}, "notes": ["In the calculated order, spins are opposed in all of the Os–Os pairs at 6.82 Å and in none at 7.05 Å. The real crystal's pattern can be another.", "The values leave out spin–orbit coupling.", "The remaining notes are on the crystal's structure and ground state.", "Without a U, the gap in r²SCAN+rVV10 of a compound with moments on an open d shell can be several times too narrow.", "With spin–orbit coupling a gap in r²SCAN+rVV10 is usually too narrow, so it needn't be nearer the real one than the gap without.", "The magnetic orders were compared without spin–orbit coupling, which is strong on Os, and can change which is lowest.", "r²SCAN+rVV10 can choose the wrong magnetic order, or give one to a crystal that really has none."], "caution": "The crystal's structure or ground state is in some doubt; see the notes after the results.", "values": {"is_altermagnet": false, "largest_spin_moment_within_a_sphere_μB": 0.92}, "structure": {"cell": {"a": 7.049, "c": 9.303}, "sites": [["Rb", "4b", 0, 0.5, 0], ["Os", "2a", 0, 0, 0.246], ["Cl", "2a", 0, 0, 0.0001], ["Cl", "8c", 0.2363, 0.2363, 0.2504], ["F", "2a", 0, 0, 0.4521]], "relaxed_in": "r²SCAN+rVV10", "starting_structure": "a calculated one from the Alexandria database"}, "ground_state": {"method": "r²SCAN+rVV10", "program": "dft", "energy_above_hull_meV_per_atom": 7, "magnetic_order": "antiferromagnetic"}, "notes_on_the_results": {"notes": ["It isn't an altermagnet, since a translation takes one spin's atoms to the other's, which makes the two spins' bands the same at every k-point. None of the orders that were searched is one.", "The remaining notes are on the crystal's structure and ground state.", "By the formula's charges, its Os has four 5d electrons, and in an octahedron spin–orbit coupling usually leaves such an ion with no moment (J = 0). So the real crystal may well have no moments on Os, and no order of them. In our tests K₂OsBr₆ and Ba₂YIrO₆ kept their moments even with the coupling, though both are really non-magnetic (Warzanowski et al., doi:10.1103/PhysRevB.108.125120, 2023; and Hammerath et al., arXiv:1707.06027, 2017)."]}}